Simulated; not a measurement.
{"formula": "CaGd2O4", "space_group": "Pnma", "property": "lattice thermal conductivity", "of": {"temperature_K": 600}, "method": {"name": "the phonons' Boltzmann equation with three-phonon, four-phonon and isotope scattering but none by spins, and wave-like tunnelling between branches, on forces from r²SCAN", "program": "The DFT code, phono3py 4.13 and FourPhonon 1.3, with our own scripts for the force constants", "known_error": "In our tests near 300 K, some in PBEsol, crystals that were too anharmonic for this method or had imaginary modes came out at 0.3 to 4 times the measured value."}, "notes": ["The crystal is taken as perfectly ordered, and any mixing of its elements on one kind of site, as in a solid solution, would usually lower the conductivity, and greatly if their masses differ widely.", "The forces are those of the antiferromagnetic state that was calculated, at 0 K. Heat that the spins carry is left out, and so is their scattering of phonons. That scattering would lower the lattice's part, above all where the spins are disordered. In our test at 300 K, MnF₂, MnO and MnTe, and NiO and Fe₂O₃ with a U, came out at 0.7 to 1.4 times their measured conductivities, but Cr₂O₃ at 3.4 times.", "An element's sites are numbered in the order in which the structure lists them.", "Wavevectors q are in the reciprocal axes of the conventional cell.", "The remaining notes are on the crystal's structure and ground state.", "The gap in r²SCAN is typically 20 to 30% too narrow, by our tests.", "r²SCAN can choose the wrong magnetic order, or give one to a crystal that really has none."], "caution": "Some of these results are doubtful; see the notes after them.", "structure": {"cell": {"a": 9.758, "b": 3.44, "c": 11.807}, "sites": [["Ca", "4c", 0.2537, 0.25, 0.1467], ["Gd", "4c", 0.0646, 0.25, 0.8828], ["Gd", "4c", 0.0984, 0.25, 0.3919], ["O", "4c", 0.0182, 0.25, 0.2101], ["O", "4c", 0.0661, 0.25, 0.5868], ["O", "4c", 0.2728, 0.25, 0.8055], ["O", "4c", 0.3519, 0.25, 0.5109]], "relaxed_in": "r²SCAN", "starting_structure": "a calculated one from the Alexandria database"}, "values": {"conductivity_W_per_m_K": null}, "ground_state": {"method": "r²SCAN", "program": "dft", "energy_above_hull_meV_per_atom": 75, "magnetic_order": "antiferromagnetic"}, "notes_on_the_results": {"notes": ["The conductivity isn't settled, since at 600 K the calculated widths of its phonons are on average 10.2% of their frequencies, and we trust this perturbation theory only up to 8%. The fitted force constants give no imaginary phonon.", "The solution itself came to 1.51 W/(m K), as a mean over directions. That and the figures below may be far off, and count as no values. In our tests, crystals that were too anharmonic mostly came out at 0.4 to 0.9 times their measured conductivities, but CuI at 4 times. The force constants were fitted to the forces in 50 randomly displaced supercells, with Born charges found by perturbation theory with PBEsol, on the crystal as relaxed in that.", "By direction, the solution came to 1.26 W/(m K) along a, 2.13 along b and 1.15 along c.", "The heat capacity is 2.80 MJ/(m³ K). In displacements as large as classical thermal motion's, the cubic forces are 20% of the harmonic ones. The strongest bonds set that figure, which says little of a loosely held atom. Over all the modes, most of which carry little heat, the phonons' widths are on average 10.2% of their frequencies. Four-phonon collisions make 20% of the scattering of those that carry the heat.", "Half of the heat is carried by phonons below 66 cm⁻¹, and nine tenths below 271, in a spectrum that reaches 619. Half is carried by free paths of over 2.9 nm, in modes that hold 1.7% of the heat capacity. Half is carried by phonons that are faster than 2.4 km/s, and half by those that live longer than 1.4 ps. These medians follow whichever modes still carry the heat, so more scattering can raise them.", "By frequency, in steps of 50 cm⁻¹ from zero, the shares of the heat are 36, 30, 17, 6, 1, 2, 2, 1 and 2%, with 3% above 450. By branch, counted from the lowest at each wavevector, the first 6 carry 17, 18, 11, 3, 6 and 2%, and the other 78 together 44%.", "These are the 8 modes with the largest shares of the heat on this mesh of 195 wavevectors, each with its number of equivalent wavevectors, its frequency, speed and lifetime, and their joint share: branch 3 at q = (0, 1/13, 0), ×2, 45 cm⁻¹, 5.8 km/s, 4.8 ps, 3.5%; branch 2 at q = (1/5, 1/13, 1/3), ×8, 41 cm⁻¹, 2.6 km/s, 5.9 ps, 3.1%; branch 3 at q = (1/5, 1/13, 0), ×4, 51 cm⁻¹, 5.0 km/s, 3.1 ps, 2.9%; branch 1 at q = (0, 0, 1/3), ×2, 26 cm⁻¹, 2.6 km/s, 12 ps, 2.3%; branch 2 at q = (0, 1/13, 1/3), ×4, 36 cm⁻¹, 2.5 km/s, 7.1 ps, 1.9%; branch 2 at q = (1/5, 1/13, 0), ×4, 29 cm⁻¹, 2.7 km/s, 6.5 ps, 1.8%; branch 2 at q = (1/5, 0, 0), ×2, 19 cm⁻¹, 2.6 km/s, 14 ps, 1.8%; branch 1 at q = (1/5, 0, 0), ×2, 18 cm⁻¹, 2.6 km/s, 14 ps, 1.7%. The modes nearest Γ also stand for the longer waves that the mesh misses, so their shares, and those of the lowest frequencies, depend on the mesh. The four-phonon rates are sampled at random, so the lifetime and share of a mode that is scattered mostly that way can be far off.", "It would be 15% higher without four-phonon scattering, the same with one isotope of each element, and the same by relaxation times, which treat every collision as resisting the flow. Tunnelling between modes gives 44% of it, or 0.66 W/(m K), which is left out of the shares of the heat above. Our own correction for the longest sound waves, which phono3py's mesh samples poorly, gives 7% of the conductivity. In grains of 100 nm, whose walls scatter every phonon, it is 1.44 W/(m K), or 95% as much. That includes 0.66 W/(m K) of tunnelling, which was calculated again with the walls' scattering added to the modes' widths. Of the heat in those grains, tunnelling aside, half is carried below 72 cm⁻¹ and nine tenths below 290, and the lowest three branches carry 42%. With tunnelling, the conductivity within such a grain is 1.20 W/(m K) along a, 2.04 along b and 1.09 along c. Tunnelling isn't calculated again for the mean values without four-phonon scattering and with one isotope of each element, but is held at 0.66 W/(m K).", "By the fitted force constants, the lowest optical mode at Γ is 58 cm⁻¹, moving the atoms mostly along c, with 79% of its kinetic energy on Gd (53% on Gd1 and 26% on Gd2) and 21% on O; and the lowest mode of the waves that double the cell, at q = (0, 0, 1/2), is 38 cm⁻¹, moving the atoms mostly along a, with 78% of its kinetic energy on Gd (41% on Gd2 and 37% on Gd1) and 13% on O. Under 40 cm⁻¹ the fit can be off by tens of cm⁻¹, and can hide a weak instability. A mode can be low because its atoms are heavy, so these shares needn't show which atom is held most loosely.", "At 600 K its phonons are strongly damped. Heat then also shifts their frequencies, which is left out, and can change the value by a third or more.", "A separate calculation of its harmonic spectrum, by frozen waves, found no imaginary mode at its own wavevectors."]}, "run_times": {"this_property": ["Drawing of randomly displaced supercells: 3 s on 4 vCPUs (AMD EPYC).", "r²SCAN single point, 54 runs (spin-polarised): from 28 s (140 atoms, 1 k-point) to 96 s (140 atoms, 4 k-points) on 16 vCPUs (AMD EPYC), summing to 40 min.", "PBEsol single point (28 atoms, 24 k-points, spin-polarised): 43 s on 4 vCPUs (AMD EPYC).", "PBEsol single point (28 atoms, 96 k-points, spin-polarised): 23 s on 16 vCPUs (AMD EPYC).", "PBEsol relaxation (28 atoms, 24 k-points, spin-polarised, 7 steps): 29 s on 16 vCPUs (AMD EPYC).", "PBEsol single point with band energies, 2 runs (28 atoms, 96 k-points, spin-polarised): 42 s (bands at 14 k-points) and 53 s (bands at 52 k-points) on 16 vCPUs (AMD EPYC).", "PBEsol DFPT permittivity and Born charges with their ground state (28 atoms, 24 k-points, further k-points of its own for the field's response, spin-polarised): 73 s on 16 vCPUs (AMD EPYC).", "phono3py and FourPhonon, phonon Boltzmann transport with three-phonon scattering and randomly sampled four-phonon processes, after a fit of force constants to given forces (28 atoms, 195 three-phonon q-points): 7.3 min on 16 vCPUs (AMD EPYC).", "Together these used 14 vCPU-hours."]}}